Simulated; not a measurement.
{"formula": "RbAcMgSe3", "space_group": "P2_1/m", "property": "Bader charges", "method": {"name": "r²SCAN+rVV10, with Bader's analysis of the density", "program": "our DFT code", "known_error": "In our tests on over 100 crystals, our DFT code's and VASP's mean charges of an element differed by 0.01 e in the median, and by about 0.3 e at most, in perchlorates, where our DFT code's match a calculation with all the electrons."}, "notes": ["Sites are numbered by element in the order of the structure's list, and are given only where an element's atoms differ by 0.05 e or more.", "A Bader charge is not an oxidation state: in a salt it's usually smaller, and in an alloy it also counts how the atoms share the space.", "Our own script averages the atoms' charges, and gives any maximum of the density on a bond between two like atoms of a non-metal or metalloid to those atoms.", "The values leave out spin–orbit coupling.", "The remaining notes are on the crystal's structure and ground state.", "The gap in r²SCAN+rVV10 is typically 20 to 30% too narrow, by our tests."], "structure": {"cell": {"a": 9.552, "b": 4.499, "c": 10.046, "beta": 102.14}, "sites": [["Rb", "2e", 0.1842, 0.25, 0.2172], ["Mg", "2e", 0.0825, 0.25, 0.6022], ["Ac", "2e", 0.6622, 0.25, 0.1508], ["Se", "2e", 0.1143, 0.25, 0.8567], ["Se", "2e", 0.5562, 0.25, 0.8408], ["Se", "2e", 0.8163, 0.25, 0.4758]], "relaxed_in": "r²SCAN+rVV10", "starting_structure": "a calculated one from the Alexandria database"}, "values": {"mean_charges_e": {"Rb": 0.82, "Mg": 1.63, "Ac": 2.0, "Se": -1.49}, "charges_of_unlike_sites_e": {"Se1": -1.47, "Se2": -1.37, "Se3": -1.62}, "mean_basin_volumes_Å3": {"Rb": 29.6, "Mg": 6.6, "Ac": 26.3, "Se": 45.4}}, "ground_state": {"method": "r²SCAN+rVV10", "program": "our DFT code", "energy_above_hull_meV_per_atom": 70, "magnetic_order": "none"}, "notes_on_the_results": {"notes": ["The basins leave out 6% of the cell, where the density is under 0.001 electrons per bohr³."]}, "run_times": {"this_property": ["Our DFT code, r²SCAN+rVV10 single point with Bader charges (12 atoms, 90 k-points): 43 s on 16 vCPUs (Intel Xeon)."]}}